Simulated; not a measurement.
{"formula": "CsK2Mn(PO4)2", "space_group": "C2/m", "property": "refractive index and optical absorption", "method": {"name": "r²SCAN+U by independent particles, moved to HSE06's gap, without excitons, local fields, phonons or spin–orbit coupling", "program": "dft", "known_error": "We have no test on magnets, and in our tests on 54 other crystals with direct gaps over 1.2 eV, it missed the refractive index measured below the gap by 3% on average."}, "notes": ["In a magnet one shift for all transitions is crude, and those within an ion's own shell, which colour many such crystals, are missing.", "The onsets share the error of HSE06's gap. In our tests on 44 magnetic insulators of 3d metals, HSE06 missed the measured gap, mostly an edge of absorption, by 0.7 eV on average, and was usually too wide.", "The remaining notes are on the crystal's structure and ground state.", "In our tests on oxides, the gap in r²SCAN with a U missed measured ones by 0.5 eV on average, and was about as often too wide as too narrow.", "r²SCAN+U can choose the wrong magnetic order, or give one to a crystal that really has none."], "caution": "Some of these results are doubtful; see the notes after them.", "values": {"refractive_index_at_long_wavelengths": 1.73, "electronic_permittivity": 3.0, "refractive_index_at_589_nm": 1.77, "refractive_index_at_589_nm_by_polarisation": {"at 29° from a": 1.66, "at 31° from c": 1.83, "nearly perpendicular to the ac plane": 1.83}, "birefringence_at_long_wavelengths": 0.131, "birefringence_at_589_nm": 0.175, "abbe_number": 19, "onset_of_direct_absorption_at_1_per_μm_eV": 3.51, "onset_above_band_gap_eV": 0.04, "onset_of_direct_absorption_at_10_per_μm_eV": 3.59, "direct_absorption_at_589_nm_per_μm": 0, "efficiency_of_an_ideal_solar_cell_0.5_μm_thick_by_direct_absorption_percent": 1.2}, "structure": {"cell": {"a": 9.59, "b": 5.258, "c": 7.948, "beta": 91.5}, "sites": [["Cs", "2a", 0, 0, 0], ["K", "4i", 0.3124, 0, 0.752], ["Mn", "2c", 0, 0, 0.5], ["P", "4i", 0.3532, 0, 0.2995], ["O", "4i", 0.2212, 0, 0.4012], ["O", "4i", 0.3233, 0, 0.1106], ["O", "8j", 0.0552, 0.2589, 0.6617]], "relaxed_in": "r²SCAN+U (U = 1.7 eV on Mn)", "starting_structure": "a calculated one from the Open Quantum Materials Database"}, "ground_state": {"method": "r²SCAN+U", "program": "dft", "energy_above_hull_meV_per_atom": 0, "magnetic_order": "antiferromagnetic"}, "notes_on_the_results": {"notes": ["Every transition is moved up by 1.46 eV, which makes the least direct gap 3.49 eV, as in HSE06. The band gap in HSE06 is 3.47 eV, and without phonons nothing is absorbed between the two.", "The transition across r²SCAN+U's least direct gap is forbidden or nearly so: its Kane energy 2|p|²/m is under 0.01 eV. No transition at that point up to 3.0 eV higher has a mean Kane energy of 1 eV.", "Some polarisation reaches 1 per μm at 3.49 eV, but from 4.54 to 4.89 eV none does, and only at 5.73 eV do they all. The first polarisation lies at 29° from b and the last at 29° from a, 89° apart. In between, the strongest absorption falls back to 0.00 per μm, at 4.70 eV.", "Up to 10 eV, the mean ε₂, smoothed by 0.1 eV, has peaks of 2.6 at 3.7 eV, 1.3 at 5.3 eV, 1.4 at 6.5 eV and 1.1 at 8.1 eV.", "A weaker band lies below the main absorption, and the onset at 1 per μm may be either's."]}, "run_times": {"this_property": ["HSE06 single point with band energies (28 atoms, 24 k-points, bands at 5 k-points, spin-polarised): 1.7 min on 16 vCPUs (Intel Xeon).", "r²SCAN+U single point with independent-particle optics (28 atoms, 96 k-points, 24-point k-mesh for the optics, 195 bands, k·p interpolation between the k-points, spin-polarised): 1.8 min on 16 vCPUs (Intel Xeon).", "r²SCAN+U single point with independent-particle optics (28 atoms, 96 k-points, 1 k-point for the optics, 51 empty bands, spin-polarised): 96 s on 16 vCPUs (Intel Xeon).", "Together these used 83 vCPU-minutes."]}}